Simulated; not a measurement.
{"formula": "Ba4TiN4", "space_group": "P-1", "property": "relaxed structure and formation energy", "method": {"name": "r²SCAN", "program": "dft", "known_error": "On compounds other than oxides and halides in our tests, it missed measured formation enthalpies by 0.06 eV per atom and volumes by 1.6% on average. Its competing phases and elements may have used any of our builds. Put on one zero, their energies agreed within 0.13 meV per atom in nine of ten, but about one magnetic run in fifty ended in another state."}, "notes": ["DFT took every step of the relaxation. No distortion of lower symmetry was looked for, except any that an order of spins or orbitals brings, so the crystal may be unstable against one.", "The hull is built from a list of measured and predicted phases of these elements, in the same method. Most of those were relaxed by a learned potential and then loosely by DFT, which in a few left the potential's cell as it was.", "In our tests the cohesive energies of 22 transition metals missed by 0.4 eV per atom on average, and a compound carries its elements' errors in proportion.", "A label such as Ba1 counts that element's sites, in the structure's order.", "The formation energy is relative to bcc Ba, ω-Ti (lower in r²SCAN than its usual form) and N₂ molecules.", "Our list of phases has no other structure of this formula, so none was compared.", "The gap in r²SCAN is typically 20 to 30% too narrow, by our tests."], "structure": {"cell": {"a": 6.716, "b": 6.79, "c": 9.646, "alpha": 72.2, "beta": 79.42, "gamma": 66}, "sites": [["Ba", "2i", 0.2114, 0.005, 0.0617], ["Ba", "2i", 0.2471, 0.7304, 0.4604], ["Ba", "2i", 0.2697, 0.0766, 0.6542], ["Ba", "2i", 0.2914, 0.5245, 0.8797], ["Ti", "2i", 0.2312, 0.3381, 0.2562], ["N", "2i", 0.035, 0.1746, 0.3177], ["N", "2i", 0.0755, 0.6388, 0.1373], ["N", "2i", 0.4004, 0.3141, 0.4113], ["N", "2i", 0.4591, 0.1807, 0.1267]], "relaxed_in": "r²SCAN", "before_relaxation": {"source": "a calculated one from the Materials Project", "space_group": "P-1", "cell": {"a": 6.816, "b": 6.911, "c": 9.689, "alpha": 72.38, "beta": 80.35, "gamma": 66.14}, "sites": [["Ba", "2i", 0.2156, 0.0032, 0.0629], ["Ba", "2i", 0.2382, 0.7256, 0.4642], ["Ba", "2i", 0.2788, 0.0756, 0.6528], ["Ba", "2i", 0.2832, 0.5317, 0.8804], ["Ti", "2i", 0.2348, 0.3399, 0.2552], ["N", "2i", 0.0484, 0.1706, 0.317], ["N", "2i", 0.0693, 0.64, 0.1404], ["N", "2i", 0.4086, 0.3136, 0.4108], ["N", "2i", 0.4562, 0.1914, 0.1224]]}}, "values": {"formation_energy_eV_per_atom": -1.021, "energy_above_hull_meV_per_atom": 44, "cohesive_energy_eV_per_atom": 4.58, "band_gap_eV": 1.13, "gap_is_direct": false, "least_direct_gap_eV": 1.16, "density_g_per_cm3": 5.68, "volume_Å3_per_atom": 21.21, "magnetic_order": "none", "dimensions_of_bonding": 3, "is_polar": false, "nearest_neighbours_Å": {"Ti–N": 1.95, "Ba–N": 2.64}, "neighbours": {"Ba1": "5 N at 2.65 to 2.89 Å [distorted BaN₅ square pyramid]", "Ba2": "4 N at 2.64 to 2.78 Å [BaN₄, with angles of 85 to 140°]", "Ba3": "5 N at 2.64 to 3.19 Å [distorted BaN₅ trigonal bipyramid; 1 more N at 3.63 Å]", "Ba4": "6 N at 2.80 to 3.35 Å [1 more N at 3.92 Å]", "Ti": "4 N (1 at 1.95, 2 at 1.96 and 1 at 1.97 Å) [TiN₄ tetrahedron, angles 102 to 117°]", "N1, N2 and N4": "1 Ti at 1.95 to 1.96 Å and 5 Ba at 2.64 to 3.19 Å", "N3": "1 Ti at 1.97 Å and 5 Ba (4 at 2.64 to 2.84 and 1 at 3.35 Å)"}, "shortest_distances_of_other_pairs_Å": {"Ba–Ba": 3.31, "Ba–Ti": 3.4}, "lowest_mixture_of_other_formulas": [{"formula": "Ba5Ti2N6", "space_group": "P-1", "share_of_atoms": 0.722, "formation_energy_eV_per_atom": -1.232, "structure_is_from": "the Materials Project"}, {"formula": "Ba12N7", "space_group": "P2/m", "share_of_atoms": 0.248, "formation_energy_eV_per_atom": -0.624, "structure_is_from": "our own calculations"}, {"formula": "BaN2", "space_group": "C2/c", "share_of_atoms": 0.029, "formation_energy_eV_per_atom": -0.68, "structure_is_from": "the Materials Project"}], "energy_above_that_mixture_meV_per_atom": 44}, "notes_on_the_results": {"notes": ["Through its 4 to 6 N, each Ba shares a face with 0 to 1 Ba, edges with 4 to 7 Ba and 0 to 3 Ti, and corners with 6 to 9 Ba (Ba–N–Ba 72 to 164°) and 0 to 4 Ti. Through its 4 N, Ti shares edges with 5 Ba, and corners with 10 Ba.", "No moments survive from a start with parallel spins.", "The band gap is indirect, from the zone-boundary point k = (0.5, 0.5, 0) to a point near k = (0.55, 0.44, 0.22). At their nearest, the two edges' k-points lie 0.19 Å⁻¹ apart. The least direct gap lies at the zone-boundary point k = (0.5, 0.5, 0). Here k is in the reciprocal axes of the conventional cell."]}, "run_times": {"relaxation_and_ground_state": ["The learned potential PET-MAD, first guess at the structure, which DFT may not use (18 atoms): 11 s on 4 vCPUs (Intel Xeon).", "r²SCAN single point, 4 runs (18 atoms): from 8 s (24 k-points, spin-polarised) to 17 s (120 k-points) on 16 vCPUs (AMD EPYC), summing to 55 s.", "r²SCAN relaxation, 3 runs (18 atoms): from 10 s (18 k-points, 5 steps) to 34 s (40 k-points, 16 steps) on 16 vCPUs (AMD EPYC), summing to 55 s.", "r²SCAN single point with band energies, 3 runs (18 atoms, 24 k-points): from 8 s (bands at 30 k-points) to 15 s (bands at 104 k-points) on 16 vCPUs (AMD EPYC), summing to 32 s.", "Together these used 39 vCPU-minutes."]}}